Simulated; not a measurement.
{"formula": "Mg2Pt2Al", "space_group": "Immm", "property": "optical response and colour of a metal", "method": {"name": "r²SCAN", "program": "dft", "known_error": "In our tests on 21 metals, its reflectance near 633 nm missed the measured one by 4 percentage points in the median, but by 19 to 28 in copper, TiN and AuAl₂, and in an earlier test by 38 in VN."}, "notes": ["The spectrum is that of independent particles, without local fields or spin–orbit coupling. The free electrons' damping isn't calculated, but taken as 0.1 eV. The transitions between bands are smeared by 0.1 eV, and their lifetimes, which would smooth peaks and dips, are left out.", "The lowest plasmon is taken as the first energy at which ε₁ rises through zero with an ε₂ under 2, or under 5 if that zero is sharp. The strongest peak of energy loss can lie far higher. Over 8 eV ε₁ often grazes zero, so the plasmon can be many eV wide, and another zero could have counted. Its energy hasn't been tested against measurement."], "values": {"unscreened_plasma_energy_of_free_electrons_eV": 6.68, "least_unscreened_plasma_energy_over_polarisations_eV": 4.94, "polarisation_of_plasmon_and_onset": "along a", "lowest_plasmon_eV": 10.59, "interband_onset_eV": null, "reflectance_percent": {"450 nm": 48, "550 nm": 48, "633 nm": 56, "650 nm": 57}, "permittivity_at_633_nm": {"ε1": -5.4, "ε2": 4.8}, "interband_ε2": {"0.5 eV": 43, "0.75 eV": 23, "1 eV": 17, "1.25 eV": 7.7, "1.5 eV": 5.0, "2 eV": 4.2, "3 eV": 10, "5 eV": 6.3}, "plasmonic_quality_−ε1/ε2_at_633_nm": 1.1, "colour_CIELAB": {"L*": 76, "a*": 4, "b*": 2, "C*": 4}, "sunlight_absorbed_by_an_opaque_piece_percent": 34, "daylight_through_a_10_nm_film_percent": 45, "width_of_hyperbolic_range_eV": 1.13, "absorption_of_a_small_sphere_in_water_um2_per_um3": {"400 to 700 nm": 21, "700 to 1350 nm": 8.2}, "mean_interband_ε2_from_800_to_2500_nm": 16}, "structure": {"cell": {"a": 4.016, "b": 5.52, "c": 7.781}, "sites": [["Mg", "4i", 0, 0, 0.306], ["Pt", "4g", 0, 0.2592, 0], ["Al", "2b", 0, 0.5, 0.5]], "relaxed_in": "r²SCAN", "starting_structure": "a guess, made by putting other elements into a known structure and scaling its cell"}, "ground_state": {"method": "r²SCAN", "program": "dft", "energy_above_hull_meV_per_atom": 14, "magnetic_order": "none"}, "notes_on_the_results": {"notes": ["A reflectance is a flat surface's at normal incidence, and the colour is that of its mirror reflection in daylight. They and ε are means over polarisations. The film is free-standing, and the sunlight is AM1.5G. The sphere is far smaller than the wavelength, and a value for a range is a mean over photon energy.", "The crystal is so anisotropic that the film is calculated from the whole tensor of ε, and not from its mean. The film's value is the daylight that passes through flat grains which are much wider than the wavelength, averaged over all their orientations, for unpolarised light that falls face on. A single crystal 10 nm thick would pass 38 to 54%, depending on its orientation. A film whose grains are far smaller than its thickness would pass 45%, by Bruggeman's effective medium. We haven't tested either model of the grains against a measured film, and grains of a size between them can give a value outside both.", "The free electrons' plasma energy is 6.68 eV (8.4 along a, 4.9 along b and 6.2 along c). The plasmon is given for light polarised along a, where the crystal conducts best. With the transitions between bands, the lowest plasmon lies at 10.59 eV, where that polarisation's ε₁ rises through zero and ε₂, with the free electrons' part, is 2.0.", "Up to 8 eV, the mean ε₂ of the transitions between bands has a local peak of 12 at 3.2 eV. For light polarised along a, the ε₂ of the transitions between bands is already over 1 at 0.3 eV, the lowest energy that is looked at, so no onset is given. A clear window, in which it stays under 1 just above the plasmon, is looked for only where the plasmon lies under 5 eV.", "At 633 nm, by axis, ε is −21 + 4.0i along a, 7.3 + 5.8i along b and −2.8 + 4.4i along c. Depending on the polarisation, it reflects 92% along a, 28% along b and 48% along c, a contrast of 64 points.", "Between 0.5 and 5 eV, a small sphere of it in water absorbs with its most prominent peak at 1.96 eV, where its cross-section for each volume is 19 μm² per μm³ and ε is −2.8 + 4.4i for the polarisation that absorbs most. By 5 eV that cross-section has risen further, to 75. The sphere's plasmon needs ε₁ near −3.5 and a small ε₂.", "From 1.75 eV to 2.88 eV the crystal is hyperbolic: ε₁ is negative for one polarisation and positive for another, and in both larger in size than ε₂. The loss matters least at 1.88 eV, where ε is −23 + 4.4i along a, 6.5 + 5.0i along b and −4.0 + 4.7i along c. Its lower end is set by the positive ε₁, and just beyond it ε is 4.1 + 4.1i along b. Its upper end is set by the negative ε₁, and just beyond it ε is −4.3 + 4.3i along a."]}, "run_times": {"this_property": ["r²SCAN single point with independent-particle optics (5 atoms, 768 k-points, 384-point k-mesh for the optics, 68 bands, k·p interpolation between the k-points): 67 s on 4 vCPUs (Intel Xeon)."]}}